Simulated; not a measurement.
{"property": "XPS core-level shifts at a defect", "host": "zinc-blende CdTe", "formula": "CdTe", "space_group": "F-43m", "defect": "Ru on a site of Cd", "symbol": "Ru_Cd(+2)", "charge": 2, "series": ["Core-level shifts of the host's atoms around a guest on a site of Cd in zinc-blende CdTe"], "method": "Every value is calculated by DFT, and not measured, in the plane-wave PAW program VASP 6.6.1. The cell has 216 sites, on a lattice from r²SCAN in our DFT code, with one mean-value k-point, a cutoff of 320 eV and the PAW files Cd, Ru_pv and Te_GW. The start is the lowest state of this charge in an earlier search of many sites, shapes and spins, in r²SCAN and HSE06. Its relaxation is in the meta-GGA r²SCAN, as a closed shell. That state's bonds, charges and core levels are used to choose at most three atoms, within 5.5 Å of the defect. On that structure, r²SCAN, the screened hybrid HSE06 and the GGA PBEsol give each one's binding energy as the difference of two total energies (ΔSCF), without and with a whole core hole. Its electron leaves the cell, the valence electrons relax, and the atoms and the other core electrons are held. The hole has no spin, and there is no spin–orbit coupling. Such an energy holds a constant of the PAW file, so only its shift is given, from a reference in the same supercell. Our own code aligns each cell with the perfect one by its far atoms' core levels, and takes out the potential of a charged defect's images, as Kumagai and Oba's point charges (Phys. Rev. B 89, 195205) in the crystal's calculated static permittivity. Bader charges are from critic2, with the smooth valence density summed in the whole density's basins, so they can differ from all-electron ones. The warm-ups start from neutral atoms' density, which in a charged cell draws a harmless warning from VASP's mixer (BRMIX).", "definitions": "A positive shift is to a higher binding energy. It's that between two peaks of one sample, with one Fermi level, in the limit of few defects. A defect that moves the Fermi level also moves all the peaks together, which isn't counted. A charged defect's own potential is counted, with no screening by free carriers or by a nearby defect of the other sign. The initial-state part is from the Kohn–Sham core level in the ground state, and the screening part is the rest, which is negative where the electrons screen the hole better than at the reference. The final state is the one that an SCF with a closed shell reached, and there are no satellites, widths or intensities. Few atoms lie beside a dilute defect, so a shift doesn't show that its peak could be seen. A small v is a vacancy.", "lab_check": "This method missed its lab check, whose mark was a mean miss of 25%. On 36 shifts of a host's atom with one or two known bonds changed, r²SCAN's mean miss was 0.63 eV, or 56% of the measured shifts' mean size (59% in HSE06 and 52% in PBEsol). Of the 34 that were measured at 0.3 eV or more, it gave 33 the right sign and 1 almost no shift, but it gave the smaller shift of Si–H in silicon the wrong sign. All are lines of O, C, Si, Ge or As, so no metal's line was checked, and none was measured at a lone defect in a bulk crystal. They are of the same bond at a surface, at an interface or in a film, where its strain, screening and charge differ. Our shift was too large in 13 of the 14 where our defect was charged (mostly O–H), and too small in 15 of the 22 where it was neutral. On 6 shifts between two forms of a guest, mostly in heavily doped or implanted samples, r²SCAN's mean miss was 2.55 eV (89%), with every sign right. Most of that miss is from two shifts in SiO₂ between forms of opposite charge, which it made about 2.5 times too large.", "known_error": "In our tests in r²SCAN, a cell about twice as large moved 35 shifts at 16 charged defects by a mean 0.02 eV (1.5% of their mean size) and at most 0.08, and 12 shifts at 6 neutral ones by a mean 0.04 eV (6%) and at most 0.15, at a deep defect in silicon. A cutoff of 600 eV with harder PAW files for the light elements moved 20 shifts by a mean 0.01 eV (0.7%). Like atoms' core levels in the perfect cells differ by up to 0.04 eV, and mostly by under 0.01, so a shift of under 0.1 eV means little. Searching 47 defects again, with three times the random moves, found a state that was over 0.1 eV lower at 5 of their 154 stable charges (3%), all in oxides.", "notes": ["Ru's own line isn't given, as this defect is the reference for Ru's other forms in this crystal."], "lines": [{"line": "Te 3d", "atom": "Te3", "which": "the Te whose bonds the defect changes most, or one of several such, which is on or near a site of its own, 2.6 Å from the nearest part of the defect", "neighbours_in_r²SCAN": "1 Ru at 2.55 Å and 3 Cd at 2.98 Å", "Bader_charge_in_r²SCAN_e": -0.35, "against": "the line of Te in the perfect crystal", "note": "With the hole the lowest empty level lies only 0.18 eV in r²SCAN and 0.13 eV in PBEsol above the highest filled one, at this k-point, and the far atoms feel only part of the charge that they do of a hole in the perfect crystal (73% in r²SCAN and 69% in PBEsol). So some charge may have fallen towards that hole, or another final state may lie close by, and this shift is less sure.", "shift_eV": {"r²SCAN": 0.87, "HSE06": 0.97, "PBEsol": 0.76}, "agreement_between_methods": "The three methods agree on the sign. They span 0.21 eV, or 24% of their mean size.", "parts_in_r²SCAN_eV": {"initial_state": 1.15, "screening": -0.28}, "alignment_and_images_included_in_r²SCAN_eV": 0.36, "reference_sites_in_r²SCAN": [{"neighbours": "4 Cd at 2.84 Å", "Bader_charge_e": -0.6}]}, {"line": "Cd 3d", "atom": "Cd16", "which": "of the Cd at and around the defect, the one with the largest initial-state shift, which is on or near a site of its own, 4.6 Å from the nearest part of the defect", "neighbours_in_r²SCAN": "4 Te at 2.81 to 2.97 Å", "Bader_charge_in_r²SCAN_e": 0.59, "against": "the line of Cd in the perfect crystal", "shift_eV": {"r²SCAN": 0.48, "HSE06": 0.53, "PBEsol": 0.42}, "agreement_between_methods": "The three methods agree on the sign. They span 0.11 eV, or 23% of their mean size.", "parts_in_r²SCAN_eV": {"initial_state": 0.54, "screening": -0.06}, "alignment_and_images_included_in_r²SCAN_eV": 0.35, "reference_sites_in_r²SCAN": [{"neighbours": "4 Te at 2.84 Å", "Bader_charge_e": 0.6}]}], "structure_in_r²SCAN": {"shape": "One Ru lies on a 4-fold site of Cd, with 4 Te at 2.55 Å.", "largest_force_eV_per_Å": 0.02, "triplet_above_the_closed_shell_at_this_structure_and_k_point_eV": 0.57, "nearest_and_most_shifted_atoms": {"columns": "atom, x, y and z (Å from the defect's middle), Bader charge (e), and initial-state shift (eV; Cd 3d and Te 3d) from its own site in the perfect crystal, or for one of the defect's own atoms from its reference", "rows": ["Ru1 0.000 0.000 0.000 +0.07 –", "Te2 1.467 -1.472 -1.476 -0.35 +1.15", "Te3 -1.479 1.475 -1.464 -0.35 +1.15", "Te4 1.461 1.482 1.479 -0.35 +1.14", "Te5 -1.485 -1.464 1.476 -0.35 +1.14", "Cd6 3.261 -3.268 0.073 +0.59 +0.54", "Cd7 3.268 0.067 -3.266 +0.59 +0.54", "Cd8 3.258 -0.059 3.280 +0.59 +0.54", "Cd9 -0.074 -3.274 -3.265 +0.59 +0.54", "Cd10 3.265 3.277 -0.053 +0.59 +0.54", "Cd11 0.052 -3.264 3.278 +0.59 +0.54", "Cd12 0.054 3.280 -3.266 +0.59 +0.54", "Cd13 -3.286 -0.059 -3.265 +0.59 +0.54", "Cd14 -3.283 -3.271 -0.054 +0.59 +0.54", "Cd15 -3.284 3.277 0.073 +0.59 +0.54", "Cd16 -0.075 3.277 3.286 +0.59 +0.54", "Cd17 -3.282 0.067 3.285 +0.59 +0.54"]}, "primitive_cell_Å": ["3.2787 -3.2787 0.0000", "-3.2787 0.0000 -3.2787", "3.2787 3.2787 0.0000"], "supercell_matrix": [[-3, -6, -3], [-3, 0, 3], [-3, 0, -3]], "nearest_image_Å": 19.7}, "run_times": ["r²SCAN relaxation in VASP, with core levels and a triplet's single point (216 atoms): 4,464 s on 16 vCPUs (AMD EPYC).", "r²SCAN relaxation of the perfect cell in VASP, with core levels (216 atoms): 1,719 s on 16 vCPUs (AMD EPYC).", "r²SCAN single point in VASP, and its Bader charges in critic2, 2 runs (216 atoms): 1,721 to 2,111 s each on 16 vCPUs (AMD EPYC, Intel Xeon).", "r²SCAN single points without a core hole and with each, in VASP, from a semilocal warm-up, 3 runs (216 atoms): 1,744 to 4,147 s each on 16 vCPUs (AMD EPYC, Intel Xeon).", "HSE06 single point without a core hole, in VASP, from a semilocal warm-up, 2 runs (216 atoms): 5,432 to 6,067 s each on 16 vCPUs (Intel Xeon).", "HSE06 single point with a core hole, in VASP, from a semilocal warm-up, 4 runs (216 atoms): 4,794 to 11,135 s each on 16 vCPUs (AMD EPYC, Intel Xeon).", "PBEsol single points without a core hole and with each, in VASP, from a semilocal warm-up, 3 runs (216 atoms): 1,318 to 4,736 s each on 16 vCPUs (AMD EPYC, Intel Xeon).", "PBEsol single point without a core hole, in VASP, from a semilocal warm-up (216 atoms): 646 s on 16 vCPUs (Intel Xeon)."]}